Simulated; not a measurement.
{"formula": "Li2CeP2", "space_group": "P-3m1", "property": "Bader charges", "method": {"name": "r²SCAN, with Bader's analysis of the density", "program": "our DFT code", "known_error": "In our tests on over 100 crystals, our DFT code's and VASP's mean charges of an element differed by 0.01 e in the median, and by about 0.3 e at most, in perchlorates, where our DFT code's match a calculation with all the electrons."}, "notes": ["A Bader charge is not an oxidation state: in a salt it's usually smaller, and in an alloy it also counts how the atoms share the space.", "Our own script averages the atoms' charges, and gives any maximum of the density on a bond between two like atoms of a non-metal or metalloid to those atoms.", "The remaining notes are on the crystal's structure and ground state.", "r²SCAN leaves the 4f electron of trivalent Ce at the Fermi level, which can make an insulator a metal. A partly filled 4f shell has several states in r²SCAN, and a calculation can end in one that is up to 0.1 eV per atom above the lowest."], "caution": "The crystal's structure or ground state is in some doubt; see the notes after the results.", "structure": {"cell": {"a": 4.152, "c": 6.656}, "sites": [["Li", "2d", "1/3", "2/3", 0.3787], ["Ce", "1a", 0, 0, 0], ["P", "2d", "1/3", "2/3", 0.7687]], "relaxed_in": "r²SCAN", "starting_structure": "a calculated one from the Materials Project"}, "values": {"mean_charges_e": {"Li": 0.87, "Ce": 1.71, "P": -1.72}, "mean_basin_volumes_Å3": {"Li": 3.8, "Ce": 19.7, "P": 36.1}}, "ground_state": {"method": "r²SCAN", "program": "our DFT code", "energy_above_hull_meV_per_atom": 10, "magnetic_order": "none"}, "notes_on_the_results": {"notes": ["The remaining notes are on the crystal's structure and ground state.", "At its size, the gap in r²SCAN is typically 20 to 40% too narrow, by our tests, and can be under half the real one.", "Its Ce comes out tetravalent, with no moment, which is doubtful in a compound without N, O, F or Cl: in our tests Ce was trivalent in all 30 such compounds that had a gap and a measured structure, though most of their formulas ask for that. So the real crystal, if it exists, may have moments on Ce, and then a narrower gap or none, whatever the method's usual error."]}, "run_times": {"this_property": ["Our DFT code, r²SCAN single point with Bader charges (5 atoms, 450 k-points): 11 s on 4 vCPUs (AMD EPYC)."]}}